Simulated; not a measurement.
{"formula": "MgCuAu3", "space_group": "C2/c", "property": "Bader charges", "method": {"name": "r²SCAN, with Bader's analysis of the density", "program": "our DFT code", "known_error": "In our tests on over 100 crystals, our DFT code's and VASP's mean charges of an element differed by 0.01 e in the median, and by about 0.3 e at most, in perchlorates, where our DFT code's match a calculation with all the electrons."}, "notes": ["Sites are numbered by element in the order of the structure's list, and are given only where an element's atoms differ by 0.05 e or more.", "A Bader charge is not an oxidation state: in a salt it's usually smaller, and in an alloy it also counts how the atoms share the space.", "Our own script averages the atoms' charges, and gives any maximum of the density on a bond between two like atoms of a non-metal or metalloid to those atoms.", "Electrons between the atoms, as in an electride, count as an atom's unless the density has a maximum there.", "The values leave out spin–orbit coupling."], "structure": {"cell": {"a": 4.737, "b": 14.815, "c": 4.733, "beta": 102.84}, "sites": [["Mg", "4e", 0, 0.1522, 0.25], ["Cu", "4e", 0, 0.3529, 0.25], ["Au", "4e", 0, 0.5555, 0.25], ["Au", "4e", 0, 0.7492, 0.25], ["Au", "4e", 0, 0.9425, 0.25]], "relaxed_in": "r²SCAN", "starting_structure": "a calculated one from the Alexandria database"}, "values": {"mean_charges_e": {"Mg": 1.64, "Cu": 0.23, "Au": -0.62}, "charges_of_unlike_sites_e": {"Au1": -0.47, "Au2": -0.86, "Au3": -0.54}, "mean_basin_volumes_Å3": {"Mg": 5.3, "Cu": 12.5, "Au": 21.0}}, "ground_state": {"method": "r²SCAN", "program": "our DFT code", "energy_above_hull_meV_per_atom": 41, "magnetic_order": "none"}, "run_times": {"this_property": ["Our DFT code, r²SCAN single point with Bader charges (10 atoms, 675 k-points): 17 s on 16 vCPUs (AMD EPYC)."]}}